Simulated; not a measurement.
{"formula": "Cs2KCoF6", "space_group": "Immm", "property": "band gap and magnetic moments under pressure", "method": {"name": "r²SCAN+U (U = 2.3 eV on Co), from cells of slightly less and more volume with the shape and atoms relaxed, at 0 K", "program": "dft", "known_error": "In our tests of r²SCAN on nine mostly stiff crystals without moments, the gap's dE/d ln V was on average 1.0 eV from the measured one and its dE/dP 7 meV per GPa, though a soft crystal's error per GPa can be many times that, and those tests say nothing of a magnet's slopes."}, "notes": ["The remaining notes are on the crystal's structure and ground state.", "In our tests on five chlorides and bromides, the gap in r²SCAN with a U was up to 1.5 eV too narrow. We have tested no fluoride, whose gap may be several eV too narrow.", "r²SCAN+U can choose the wrong magnetic order, or give one to a crystal that really has none.", "With a U, an order of the d orbitals can distort a crystal far more than it really does."], "caution": "Some of these results are doubtful; see the notes after them.", "values": {"gap_slope_with_pressure_meV_per_GPa": 0.3, "gap_slope_with_log_volume_eV": -0.01, "least_direct_gap_slope_with_log_volume_eV": -0.18, "log_moment_slope_with_log_volume": 0.01, "hydrostatic_bulk_modulus_GPa": 40.6}, "structure": {"cell": {"a": 6.325, "b": 6.371, "c": 9.047}, "sites": [["Cs", "4i", 0, 0, 0.2508], ["K", "2b", 0, 0.5, 0.5], ["Co", "2d", 0.5, 0, 0.5], ["F", "4j", 0.5, 0, 0.2841], ["F", "8n", 0.211, 0.2843, 0]], "relaxed_in": "r²SCAN+U (U = 2.3 eV on Co)", "starting_structure": "a calculated one from the Materials Project"}, "ground_state": {"method": "r²SCAN+U", "program": "dft", "energy_above_hull_meV_per_atom": 0, "band_gap_eV": 2.54, "magnetic_order": "antiferromagnetic", "kind_of_order_is_decided_in_this_method": false}, "notes_on_the_results": {"notes": ["With 2% less and more volume (steps of 0.02 in ln V), and the shape and atoms relaxed, in the same magnetic order, the pressure changes by +0.86 and −0.77 GPa, which is a bulk modulus of 40.6 GPa. Each 1% of volume changes a by 0.33%, b by 0.33% and c by 0.34%.", "The r²SCAN+U gap changes by 0 meV when squeezed and by 0 meV when stretched, so dE/d ln V is −0.01 eV and dE/dP is 0.3 meV per GPa.", "The least direct gap changes by +4 meV when squeezed and by −4 meV when stretched, so its dE/d ln V is −0.18 eV and its dE/dP is 4.4 meV per GPa.", "The integral of the spin density's size, which is 0.41 μB per atom, changes by −0.01% when squeezed and by +0.01% when stretched, so d ln m/d ln V is 0.01.", "A slope of under 1 eV in the volume is within the method's error, so even its sign is unsure.", "The remaining notes are on the crystal's structure and ground state.", "The crystal's structure is within 0.1 Å of space group Fm-3m.", "The crystal's relaxation began in space group Fm-3m with 10 atoms in the primitive cell, and didn't keep that symmetry.", "The magnetic order is undecided, since the lowest states are too close to rank with confidence."]}, "run_times": {"this_property": ["r²SCAN+U relaxation in a fixed cell, 7 runs (20 atoms, 108 k-points, spin-polarised): from 23 s (1 step) to 68 s (4 steps) on 16 vCPUs (AMD EPYC), summing to 5.0 min.", "r²SCAN+U single point with band energies, 3 runs (20 atoms, 108 k-points, bands at 41 k-points, spin-polarised): 27 to 29 s each on 16 vCPUs (AMD EPYC), summing to 83 s.", "Together these used 1.7 vCPU-hours."]}}